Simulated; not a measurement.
{"formula": "Y2PbAt2", "space_group": "R-3m", "property": "relaxed structure and formation energy", "method": {"name": "r²SCAN+rVV10", "program": "dft", "known_error": "On layered crystals in our tests, it missed measured formation enthalpies by 0.08 eV per atom and volumes by 1.9% on average."}, "notes": ["A learned potential took the relaxation's first steps, and DFT finished it. No distortion of lower symmetry was looked for, except any that an order of spins or orbitals brings, so the crystal may be unstable against one.", "The values with spin–orbit coupling rest on a further run, with no atom moved. All the others leave it out. In our tests on four compounds of Pb, formation energies lay 0.12 eV per atom below measured enthalpies on average without the coupling, and 0.03 below with it. The states at the Fermi level that it has with the coupling are averaged over about 0.1 eV.", "The hull is built from a list of measured and predicted phases of these elements, in the same method. Most of those were relaxed by a learned potential and then loosely by DFT, which in a few left the potential's cell as it was.", "Our list of phases has no other structure of this formula, so none was compared.", "Nearly all the compounds of At from which the hull is built are copies of like elements' compounds, so a missing competing phase is likelier than usual.", "Spin–orbit coupling, left out unless a result names it, is strong in At. In our r²SCAN tests it raised four astatides' formation energies by 0.2 eV per At atom, lowered KAtF₄'s by as much, and narrowed the astatides' gaps by up to 0.9 eV.", "Astatine has no stable isotope, so this crystal is radioactive.", "Without spin–orbit coupling, the gap in r²SCAN+rVV10 of a compound of Pb, Bi or Po can be far wider than the real one, as it is in PbTe and Bi₂Te₃.", "With spin–orbit coupling a gap in r²SCAN+rVV10 is usually too narrow, so it needn't be nearer the real one than the gap without."], "caution": "Some of these results are doubtful; see the notes after them.", "structure": {"cell": {"a": 4.43, "c": 32.565}, "sites": [["Y", "6c", 0, 0, 0.3847], ["Pb", "3a", 0, 0, 0], ["At", "6c", 0, 0, 0.2195]], "relaxed_in": "r²SCAN+rVV10", "before_relaxation": {"source": "a guess, made by putting other elements into another crystal's structure, with its cell estimated from like compounds, by learned potentials and a fit to DFT's volumes", "space_group": "R-3m", "cell": {"a": 4.376, "c": 33.622}, "sites": [["Y", "6c", 0, 0, 0.3854], ["Pb", "3a", 0, 0, 0], ["At", "6c", 0, 0, 0.2193]]}}, "values": {"formation_energy_eV_per_atom": -1.109, "energy_above_hull_meV_per_atom": 0, "band_gap_eV": 0.29, "gap_is_direct": false, "least_direct_gap_eV": 0.81, "density_g_per_cm3": 7.25, "volume_Å3_per_atom": 36.89, "magnetic_order": "none", "formation_energy_with_spin_orbit_eV_per_atom": -1.042, "band_gap_with_spin_orbit_eV": 0.0, "states_at_fermi_level_with_spin_orbit_per_eV_per_atom": 0.13, "dimensions_of_bonding": 2, "is_polar": false, "nearest_neighbours_Å": {"Y–Pb": 3.06, "Y–At": 3.27}, "neighbours": {"Y": "3 Pb at 3.06 Å and 3 At at 3.27 Å", "Pb": "6 Y at 3.06 Å [octahedron]", "At": "3 Y at 3.27 Å"}, "lowest_mixture_of_other_formulas": [{"formula": "YAt3", "space_group": "R-3", "share_of_atoms": 0.533, "formation_energy_eV_per_atom": -1.338, "structure_is_by_analogy": true}, {"formula": "Y4Pb3", "space_group": "I-43d", "share_of_atoms": 0.467, "formation_energy_eV_per_atom": -0.776, "structure_is_by_analogy": true}], "energy_above_that_mixture_meV_per_atom": -34}, "notes_on_the_results": {"notes": ["With a gap as narrow as this crystal's, r²SCAN+rVV10 can put the wrong valley lowest, as it does in Ge.", "The strongest bonds, judged by their lengths, form layers, and the shortest contact between those is At–At at 4.29 Å.", "The formation energy is relative to hcp Y (ferromagnetic in r²SCAN+rVV10, unlike the real metal; the moments lower that metal by about 40 meV per Y atom), fcc Pb and solid At₂ (a calculated form, as the solid has never been made).", "The relaxed crystal is itself among the listed phases, one built by analogy with a form of Y₂GeI₂.", "No moments survive from a start with parallel spins.", "The band gap is indirect, from Γ to the zone-boundary point k = (0.5, 0, 0.5). The least direct gap lies at the zone-boundary point k = (0.5, 0, 0.5). Here k is in the reciprocal axes of the conventional cell.", "With spin–orbit coupling it has no gap, as the valence and conduction bands overlap by at least 0.18 eV."]}, "run_times": {"relaxation_and_ground_state": ["The learned potential PET-MAD, first guess at the structure, which DFT may not use (5 atoms): 12 s on 4 vCPUs (Intel Xeon).", "r²SCAN+rVV10 single point, 5 runs (5 atoms): from 9 s (100 k-points, light settings) to 24 s (64 k-points, spin-polarised) on 4 vCPUs (Intel Xeon), summing to 89 s.", "r²SCAN+rVV10 relaxation (5 atoms, 98 k-points, 21 steps): 3.7 min on 4 vCPUs (Intel Xeon).", "r²SCAN+rVV10 relaxation (5 atoms, 338 k-points, 9 steps): 38 s on 16 vCPUs (Intel Xeon).", "r²SCAN+rVV10 single point with band energies, 2 runs (5 atoms, 121 k-points): 22 s (bands at 44 k-points) and 31 s (bands at 95 k-points) on 4 vCPUs (Intel Xeon).", "r²SCAN+rVV10+SOC single point with band energies (5 atoms, 100 k-points, bands at 8 k-points): 75 s on 4 vCPUs (Intel Xeon).", "r²SCAN+rVV10+SOC single point with density of states (5 atoms, 98 k-points, 784-point k-mesh for the density of states): 37 s on 16 vCPUs (Intel Xeon).", "Together these used 50 vCPU-minutes."]}}